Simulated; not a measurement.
{"material": "amorphous Ge₁₄Se₄₈Te₃₈", "nominal_atomic_percent": {"Ge": 14.0, "Se": 48.0, "Te": 38.0}, "how_its_cells_were_made": "A learned potential (a NEP) cooled 6 melts of about 100 atoms (starting temperature 1200 K) at 0.7 K/ps, under 0.3 GPa, and another, PET-MAD, annealed them. VASP, in r²SCAN+rVV10 without spin, then relaxed each glass's atoms and volume at 0 K. The melts were cooled under a load, which was chosen to bring six trial glasses near their measured densities. So fast a quench leaves more disorder than a real glass has, and the composition may really crystallise or unmix.", "cells": 6, "density": {"method": "The volume that VASP's r²SCAN+rVV10 gave after the learned potential's quench.", "known_error": "It was about 4% under the measured density in 32 chalcogenide glasses and films.", "g_per_cm3": 4.88}, "thermal_conductivity": {"method": "Calculated by the harmonic theory of Allen and Feldman, in r²SCAN+rVV10 without spin, by our plane-wave PAW DFT code. That relaxed each cell's atoms again at its volume, to 0.003 eV/Å, and found its force constants by perturbation theory, at 300 eV and Γ. They were interpolated to 4×4×4 wavevectors, with the long-ranged forces of the Born charges. Those forces are left out in cells 1, 2, 3 and 4, and the levels there are smeared by 0.05 eV. A mode's diffusivity sums its couplings to the others by the heat flux, and we gave that sum's delta function a Gaussian's standard deviation of 0.31 to 0.32 meV, which is four spacings of the lower half of the modes. The modes have Bose–Einstein statistics, and the structure is frozen at every temperature. Anharmonicity, the long free paths of sound waves, any electrons' heat and a film's interfaces are left out.", "known_error": "It usually reads low, and it failed its check on changes. For about 35 chalcogenide glasses and films at room temperature, it gave a median of about 0.75 of the measured value, and 0.6 to 1.15 for eight in ten. Most bulk selenides read about 0.7, as did Ge₂Sb₂Te₅, the best-measured film, while one laboratory's films and two Te-rich glasses mostly read high. It followed the changes among bulk Ge–Ga–Se glasses, but among like tellurides it did worse than assuming none. Other temperatures are unchecked, and many such glasses soften or crystallise below 600 K.", "numerical_tests": "In tests on about ten chalcogenide cells, another k-point moved the value at 300 K by up to 4%, and the recommended 500 eV by about 1% at most. Leaving out the Born charges' forces lowered it by 2 to 6%. VASP's force constants, with our own sum, gave 7% more in one cell. Twice the atoms moved GeSe₂'s by −1 ± 3%.", "cautions": ["Some of these results are doubtful; see the notes after them."], "at_300_k_w_per_m_k": 0.127, "its_standard_error_over_the_cells": 0.002, "by_cell_at_300_k_w_per_m_k": {"1": 0.126, "2": 0.13, "3": 0.125, "4": 0.131, "5": 0.129, "6": 0.12}, "thermal_diffusivity_at_300_k_mm2_per_s": 0.105, "by_temperature_w_per_m_k": {"100 K": 0.119, "150 K": 0.124, "200 K": 0.126, "250 K": 0.126, "300 K": 0.127, "400 K": 0.127, "500 K": 0.128, "600 K": 0.128}, "notes_on_the_results": {"cautions": ["In cell 3, some interpolated modes away from Γ are imaginary, and are left out.", "Cell 2: Its response to a field was very uneven, or off by over 10% by the program's estimate, so it was run again without the field.", "Cell 4: Its response to a field was very uneven, or off by over 10% by the program's estimate, so it was run again without the field."]}}, "minimum_thermal_conductivity": {"method": "Cahill and Pohl's formula, for comparison, with the speeds of sound from Voigt's averages of VASP's r²SCAN+rVV10 elastic constants. For those a learned potential proposed how the ions follow a strain.", "known_error": "It reads high. For about 35 chalcogenides, the value at 300 K was a median 1.3 times the measured one, and 1.1 to 2.1 for eight in ten. Such cells' Young's moduli average about 14% under the measured ones, so the speeds are probably a little low.", "longitudinal_and_transverse_speeds_km_per_s": [2.14, 1.16], "at_300_k_w_per_m_k": 0.24, "at_high_temperature_w_per_m_k": 0.24}, "thermodynamics": {"method": "Our harmonic sums over the same r²SCAN+rVV10 modes of our DFT code, at constant volume.", "known_error": "They weren't checked against measurements. They leave out anharmonicity, expansion, the glass transition and the configurational entropy.", "heat_capacity_j_per_g_k": {"100 K": 0.194, "150 K": 0.223, "200 K": 0.237, "250 K": 0.244, "300 K": 0.248, "400 K": 0.252, "500 K": 0.254, "600 K": 0.256}, "vibrational_entropy_at_300_k_j_per_k_and_mole_of_atoms": 45.4, "zero_point_energy_mev_per_atom": 22.8}, "vibrations": {"method": "Our sums over the same harmonic r²SCAN+rVV10 modes and Allen–Feldman diffusivities of our DFT code, with the cells pooled. A participation ratio is 1 where all atoms share a mode's energy equally.", "known_error": "They weren't checked against measurements. In four cells of various glasses, VASP's wavenumbers agreed within about 5 cm⁻¹ (root mean square). So small a cell describes the lowest band poorly, and overstates a localised mode's participation ratio.", "columns": ["per cent of the modes", "their mean diffusivity in mm²/s", "per cent of the conductivity at 300 K", "their mean participation ratio at Γ", "per cent of the infrared intensity at Γ, by the Born charges of cells 5 and 6"], "by_wavenumber_per_cm": {"0 to 20": [3.6, 0.407, 14.7, 0.36, 0.5], "20 to 40": [11.3, 0.255, 28.6, 0.45, 1.8], "40 to 60": [13.0, 0.177, 22.7, 0.45, 3.3], "60 to 80": [12.6, 0.126, 15.6, 0.42, 5.4], "80 to 100": [11.7, 0.085, 9.6, 0.37, 6.9], "100 to 120": [7.5, 0.054, 4.0, 0.26, 5.8], "120 to 140": [4.1, 0.031, 1.2, 0.15, 2.5], "140 to 160": [3.7, 0.017, 0.6, 0.08, 5.5], "160 to 180": [5.3, 0.014, 0.7, 0.09, 5.4], "180 to 200": [5.8, 0.011, 0.6, 0.09, 6.7], "200 to 220": [5.1, 0.008, 0.4, 0.06, 8.1], "220 to 240": [3.4, 0.005, 0.2, 0.05, 5.7], "240 to 260": [3.7, 0.012, 0.4, 0.07, 15.6], "260 to 280": [4.0, 0.011, 0.4, 0.08, 12.6], "280 to 300": [3.6, 0.009, 0.3, 0.07, 11.9], "300 to 320": [1.6, 0.003, 0.0, 0.05, 2.4], "320 to 340": [0.1, 0.0, 0.0, 0.04, 0.0]}}, "run_times": ["r²SCAN+rVV10 relaxation, perturbation theory and Allen–Feldman sums in our DFT code, 4 runs (100 atoms): 1,732 to 3,589 s each on 16 vCPUs (AMD EPYC).", "r²SCAN+rVV10 relaxation, perturbation theory with a field and Allen–Feldman sums in our DFT code, 4 runs (100 atoms): 2,784 to 2,988 s each on 16 vCPUs (AMD EPYC)."]}